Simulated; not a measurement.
{"formula": "Fe3P", "space_group": "I-4", "property": "relaxed structure and ground state", "method": {"name": "r²SCAN+rVV10", "program": "dft", "in_general": "The crystal is relaxed with density functional theory in a plane-wave PAW code, using r²SCAN+rVV10, with spin. That is r²SCAN, a meta-GGA functional, with the nonlocal rVV10 term for dispersion forces. DFT starts from a learned potential's guess (PET-MAD or PET-OMat) where that lies near the starting structure, and from the starting structure too where the guess goes far. A few collinear magnetic orders are tried wherever a moment survives, and the relaxation keeps the starting symmetry unless such an order lowers it. All this is at 0 K, for perfectly ordered crystals, without zero-point energy, spin–orbit coupling or a Hubbard U.", "caveats": ["In our tests, without rVV10, r²SCAN made most magnetic metals' net moments too large, a few by over half. A weak moment can be several times too large, and even a large one may not be real.", "r²SCAN puts the magnetic metals Cr, Fe and Co too low in energy beside many of their compounds, so one that has been made can seem unstable, most of all where that element is among its competing phases. In our tests, the formation energies of CoSb, Co₂P, Zr₂Co, HfCo₂, FeGe, FeSi and Cr₃Si lay about 0.1 to 0.2 eV per atom above measured ones, but those of Pt's alloys with Cr or Fe (CrPt₃, FePt, FePt₃ and Fe₃Pt) lay about as far below."]}, "notes": ["r²SCAN puts the magnetic metals Cr, Fe and Co too low in energy beside many of their compounds, so one that has been made can seem unstable, most of all where that element is among its competing phases. In our tests, the formation energies of CoSb, Co₂P, Zr₂Co, HfCo₂, FeGe, FeSi and Cr₃Si lay about 0.1 to 0.2 eV per atom above measured ones, but those of Pt's alloys with Cr or Fe (CrPt₃, FePt, FePt₃ and Fe₃Pt) lay about as far below.", "In our tests, without rVV10, r²SCAN made most magnetic metals' net moments too large, a few by over half. A weak moment can be several times too large, and even a large one may not be real."], "structure": {"cell": {"a": 9.085, "c": 4.362}, "sites": [["Fe", "8g", 0.0122, 0.1419, 0.2466], ["Fe", "8g", 0.0855, 0.599, 0.0126], ["Fe", "8g", 0.1862, 0.7123, 0.4898], ["P", "8g", 0.0249, 0.2088, 0.7449]], "relaxed_in": "r²SCAN+rVV10", "starting_structure": "a calculated one from the Materials Project", "before_relaxation": {"space_group": "I-4", "cell": {"a": 9.099, "c": 4.389}, "sites": [["Fe", "8g", 0.0269, 0.1384, 0.2481], ["Fe", "8g", 0.0817, 0.6032, 0.0112], ["Fe", "8g", 0.1709, 0.717, 0.4893], ["P", "8g", 0.0425, 0.2062, 0.7467]]}}, "values": {"volume_Å3_per_atom": 11.25, "density_g_per_cm3": 7.32, "formation_energy_eV_per_atom": -0.28, "cohesive_energy_eV_per_atom": 4.86, "band_gap_eV": 0.0, "magnetic_order": "ferromagnetic", "net_spin_moment_μB_per_formula_unit": 6.91, "largest_atomic_spin_moment_μB": 2.64}, "notes_on_the_results": {"notes": ["Relaxed Fe₃P: space group I-4, 16 atoms in the primitive cell, 11.25 Å³ per atom, 7.32 g/cm³", "Neighbours: Fe1 has 4 P (1 at 2.26, 2 at 2.27 and 1 at 2.34 Å) and 10 Fe at 2.48 to 2.87 Å. Fe2 has 2 P at 2.28 and 2.33 Å and 12 Fe at 2.38 to 2.84 Å. Fe3 has 3 P (1 at 2.27, 1 at 2.33 and 1 at 2.61 Å) and 10 Fe at 2.48 to 2.84 Å [1 more P at 3.26 Å]. P has 9 Fe at 2.26 to 2.61 Å.", "Formation energy: −0.280 eV per atom, from ferromagnetic bcc Fe (space group Im-3m) and black P (space group Cmce; measured enthalpies usually start from red P or else from white P, which lies higher).", "Magnetism: ferromagnetic, with a net moment of 6.91 μB per formula unit (μ₀M = 1.789 T). The moments within atomic spheres, whose radii are about 0.4 of each atom's shortest bond and so grow with it, are Fe1 1.97, Fe2 2.64, Fe3 2.59, P −0.08 μB.", "This is the lowest state found from 24 collinear starts. On the structure relaxed from parallel spins, rougher runs with fewer k-points give the states these energies in meV per Fe, by the share of pairs that are opposed: parallel, 0; none of Fe2–Fe2 at 2.38 Å, none of Fe1–Fe3 at 2.48 Å, none of Fe2–Fe3 at 2.50 Å, all of Fe3–Fe3 at 2.56 Å and none of Fe1–Fe3 at 2.61 Å, +97; none of Fe2–Fe2 at 2.38 Å, all of Fe1–Fe3 at 2.48 Å, none of Fe2–Fe3 at 2.50 Å, none of Fe3–Fe3 at 2.56 Å and all of Fe1–Fe3 at 2.61 Å, +133; all of Fe2–Fe2 at 2.38 Å, half of Fe1–Fe3 at 2.48 Å, all of Fe2–Fe3 at 2.50 Å, all of Fe3–Fe3 at 2.56 Å and all of Fe1–Fe3 at 2.61 Å, +286. With each relaxed and with the full k-points, the best other state lies 52 meV per Fe higher. The list leaves out further states, from +150 up.", "Band gap (r²SCAN+rVV10): none, so it is a metal. The density of states at the Fermi level, averaged over about 0.1 eV, is 0.50 per eV per atom. Its spin polarisation is 35%, in favour of the minority spin."]}, "run_times": {"this_calculation": ["r²SCAN+rVV10 single point, 2 runs (16 atoms): 15 s (48 k-points, spin-polarised) and 31 s (180 k-points, light settings) on 4 vCPUs (AMD EPYC).", "r²SCAN+rVV10 single point, 25 runs (spin-polarised): from 7 s (16 atoms, 180 k-points, light settings) to 94 s (16 atoms, 648 k-points) on 16 vCPUs, summing to 11 min.", "r²SCAN+rVV10 relaxation, 3 runs (spin-polarised): from 76 s (16 atoms, 320 k-points, 10 steps) to 4.0 min (32 atoms, 108 k-points, 10 steps) on 16 vCPUs (Intel Xeon), summing to 7.4 min.", "r²SCAN+rVV10 single point with band energies (16 atoms, 648 k-points, bands at 193 k-points, spin-polarised): 1.9 min on 16 vCPUs (Intel Xeon).", "Together these used 5.4 vCPU-hours."]}}